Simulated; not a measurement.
{"formula": "Tl2ReBr2F4", "space_group": "C2/m", "property": "relaxed structure and formation energy", "method": {"name": "r²SCAN+rVV10", "program": "our DFT code", "known_error": "On layered crystals in our tests, it missed measured formation enthalpies by 0.08 eV per atom and volumes by 1.9% on average; but in 131 F-rich crystals, r²SCAN+rVV10, mostly without a U, made every volume smaller than the measured one, by 6% on average. Its competing phases and elements may have used any of our builds. Put on one zero, their energies agreed within 0.13 meV per atom in nine of ten, but about one magnetic run in fifty ended in another state."}, "notes": ["A learned potential took the relaxation's first steps, and DFT finished it. No distortion of lower symmetry was looked for, except any that an order of spins or orbitals brings, so the crystal may be unstable against one.", "The values with spin–orbit coupling rest on a further run, with no atom moved and the spins started along c. All the others leave it out. In our tests on six compounds, our DFT code and VASP differed by 0.01 eV per atom on average in the coupling's effect on the formation energy.", "The hull is built from a list of measured and predicted phases of these elements, in the same method. Most of those were relaxed by a learned potential and then loosely by DFT, which in a few left the potential's cell as it was.", "In our tests the cohesive energies of 22 transition metals missed by 0.4 eV per atom on average, and a compound carries its elements' errors in proportion.", "Without spin–orbit coupling, which lowers free atoms of Tl, Pb, Bi and Po, the cohesive energy is too high.", "The formation energy is relative to hcp Tl, hcp Re, solid Br₂ and F₂ molecules.", "Our list of phases has no other structure of this formula, so none was compared.", "Its gap is called direct or indirect in the zone of the magnetic cell, which is twice as large as the crystal's primitive cell and folds its bands.", "Without a U, the gap in r²SCAN+rVV10 of a compound with moments on an open d shell can be several times too narrow.", "With spin–orbit coupling a gap in r²SCAN+rVV10 is usually too narrow, so it needn't be nearer the real one than the gap without.", "The magnetic orders were compared without spin–orbit coupling, which is strong on Re, and can change which is lowest.", "r²SCAN+rVV10 can choose the wrong magnetic order, or give one to a crystal that really has none."], "values": {"formation_energy_eV_per_atom": -1.703, "energy_above_hull_meV_per_atom": 41, "cohesive_energy_eV_per_atom": 3.84, "band_gap_eV": 1.89, "gap_is_direct": false, "least_direct_gap_eV": 1.95, "density_g_per_cm3": 7.26, "volume_Å3_per_atom": 21.12, "magnetic_order": "antiferromagnetic", "kind_of_order_is_decided_in_this_method": true, "net_moment_μB_per_formula_unit": 0.0, "formation_energy_with_spin_orbit_eV_per_atom": -1.654, "band_gap_with_spin_orbit_eV": 1.64, "dimensions_of_bonding": 2, "is_polar": false, "nearest_neighbours_Å": {"Re–F": 1.96, "Re–Br": 2.52, "Tl–F": 2.81}, "neighbours": {"Tl": "6 F (2 at 2.81, 2 at 3.01 and 2 at 3.30 Å) and 4 Br (2 at 3.30, 1 at 3.32 and 1 at 3.36 Å)", "Re": "4 F at 1.96 Å and 2 Br at 2.52 Å [ReF₄Br₂ octahedron, angles 83 to 97°]", "Br": "1 Re at 2.52 Å and 4 Tl (2 at 3.30, 1 at 3.32 and 1 at 3.36 Å)", "F": "1 Re at 1.96 Å and 3 Tl (1 at 2.81, 1 at 3.01 and 1 at 3.30 Å)"}, "shortest_distances_of_other_pairs_Å": {"Tl–Tl": 3.55, "Tl–Re": 3.86}, "lowest_mixture_of_other_formulas": [{"formula": "Tl2ReF6", "space_group": "P-3m1", "share_of_atoms": 0.667, "formation_energy_eV_per_atom": -2.253, "structure_is_from": "OQMD"}, {"formula": "Tl2ReBr6", "space_group": "Fm-3m", "share_of_atoms": 0.333, "formation_energy_eV_per_atom": -0.724, "structure_is_from": "our own calculations"}], "energy_above_that_mixture_meV_per_atom": 41}, "structure": {"cell": {"a": 11.918, "b": 6.397, "c": 4.992, "beta": 92.5}, "sites": [["Tl", "4i", 0.3736, 0, 0.298], ["Re", "2a", 0, 0, 0], ["Br", "4i", 0.1871, 0, 0.7838], ["F", "8j", 0.0558, 0.2289, 0.2307]], "relaxed_in": "r²SCAN+rVV10", "before_relaxation": {"source": "a calculated one from the Alexandria database", "space_group": "C2/m", "cell": {"a": 12.548, "b": 6.374, "c": 5.442, "beta": 91.87}, "sites": [["Tl", "4i", 0.3688, 0, 0.3379], ["Re", "2a", 0, 0, 0], ["Br", "4i", 0.1871, 0, 0.835], ["F", "8j", 0.0421, 0.2296, 0.2303]]}}, "notes_on_the_results": {"notes": ["Through its 4 Br and 6 F, Tl shares faces with 4 Tl and 2 Re, edges with 4 Tl, and corners with 2 Tl and 4 Re. Through its 2 Br and 4 F, Re shares faces with 4 Tl, and corners with 8 Tl.", "The strongest bonds, judged by their lengths, form layers, and the shortest contact between those is Tl–Br at 3.32 Å."]}, "run_times": {"relaxation_and_ground_state": ["The learned potential PET-MAD, first guess at the structure, which DFT may not use (9 atoms): 10 s on 4 vCPUs (AMD EPYC).", "Our DFT code, r²SCAN+rVV10 single point, 8 runs: from 7 s (9 atoms, 48 k-points, light settings) to 16 s (9 atoms, 48 k-points, spin-polarised) on 4 vCPUs (Intel Xeon), summing to 88 s.", "Our DFT code, r²SCAN+rVV10 single point, 7 runs (spin-polarised, light settings): from 6 s (9 atoms, 128 k-points) to 11 s (18 atoms, 64 k-points) on 16 vCPUs (Intel Xeon), summing to 55 s.", "Our DFT code, r²SCAN+rVV10 relaxation, 4 runs (spin-polarised): from 11 s (9 atoms, 256 k-points, 2 steps) to 22 s (18 atoms, 128 k-points, 3 steps) on 16 vCPUs (Intel Xeon), summing to 58 s.", "Our DFT code, r²SCAN+rVV10 single point with band energies, 3 runs (18 atoms, spin-polarised): from 7 s (18 k-points, bands at 12 k-points) to 50 s (128 k-points, bands at 82 k-points) on 16 vCPUs (Intel Xeon), summing to 90 s.", "Our DFT code, r²SCAN+rVV10+SOC single point with band energies, 2 runs (18 atoms, 18 k-points): 26 s (with a search for the band edges over many further k-points) and 33 s (bands at 12 k-points) on 16 vCPUs (Intel Xeon).", "Together these used 76 vCPU-minutes."]}}